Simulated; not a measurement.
{"formula": "TiV5Ga2", "space_group": "P-4m2", "property": "plasma frequency and Fermi velocity", "method": {"name": "r²SCAN", "program": "The DFT code and BoltzTraP2 26.3.1", "known_error": "In our tests on 28 metals, its plasma frequencies missed the measured ones by 13% in the median and were mostly too high, most of all in the magnets Fe and FeSn, at 1.7 and 2.6 times the measured."}, "notes": ["BoltzTraP2 interpolated the bands from 477 irreducible k-points. The sums over the Fermi surface are at 300 K, without spin–orbit coupling, averaged over magnetic domains. The plasma frequency is Drude's, unscreened. All electrons are taken to have one mean free path λ, which isn't calculated. Correlations that make electrons heavier are left out.", "These are the figures of the magnetic order that is given, and can change much with that order.", "The remaining notes are on the crystal's structure and ground state.", "r²SCAN can give a metal moments that are too large, or that the real one lacks, and can choose the wrong order."], "caution": "The crystal's structure or ground state is in some doubt; see the notes after the results.", "structure": {"cell": {"a": 4.861, "c": 4.882}, "sites": [["Ti", "1a", 0, 0, 0], ["V", "1d", 0, 0, 0.5], ["V", "4k", 0.2482, 0.5, 0.2535], ["Ga", "2g", 0, 0.5, 0.7478]], "relaxed_in": "r²SCAN", "starting_structure": "a calculated one from the Open Quantum Materials Database"}, "values": {"plasma_frequency_eV": 2.33, "rms_fermi_velocity_1e5_m_per_s": 1.8, "resistivity_times_mean_free_path_1e-16_ohm_m2": 17.6, "lowest_plasma_frequency_eV": 2.23, "highest_plasma_frequency_eV": 2.54, "resistivity_times_mean_free_path_along_best_axis_1e-16_ohm_m2": 16.2, "resistivity_times_mean_free_path_along_worst_axis_1e-16_ohm_m2": 18.3, "spin_polarisation_of_current_percent": -20}, "ground_state": {"method": "r²SCAN", "program": "dft", "energy_above_hull_meV_per_atom": 44, "magnetic_order": "ferrimagnetic", "kind_of_order_is_decided_in_this_method": false}, "notes_on_the_results": {"notes": ["The plasma frequency is 2.23 eV in the ab plane and 2.54 along c, with a root mean square of 2.33.", "The resistivity times λ is 18.3 × 10⁻¹⁶ Ω m² in the ab plane and 16.2 along c, with a harmonic mean of 17.6.", "The mean plasma frequency is 1.47 eV for the majority spin and 1.81 eV for the minority spin, which add in squares. In these sums the two spins have 0.40 and 0.53 states per eV and atom, with root-mean-square velocities of 1.73 and 1.85 × 10⁵ m/s. With one relaxation time, the current's spin polarisation is 20%, in favour of the minority spin.", "The remaining notes are on the crystal's structure and ground state.", "The magnetic order is undecided, since most of the net moment is that of V spins, alone or in chains or layers, on which the other spins' couplings largely cancel, and no order was obtained that differs only in that these alternate.", "In its magnetic order, a distortion strains the crystal by up to 0.8% and shifts atoms by up to 0.05 Å, which is averaged out in the structure that is given."]}, "run_times": {"this_property": ["r²SCAN single point with band energies, 3 runs (8 atoms, 768 k-points, spin-polarised): from 50 s (bands at 185 k-points) to 83 s (bands at 477 k-points) on 16 vCPUs (Intel Xeon), summing to 3.3 min.", "BoltzTraP2, band interpolation and Boltzmann transport, 2 runs (8 atoms, 14 bands): 7 s (477 irreducible k-points) and 12 s (185 irreducible k-points) on 4 vCPUs (Intel Xeon).", "Together these used 54 vCPU-minutes."]}}